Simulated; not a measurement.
{"formula": "PbInMoF6", "space_group": "P-31c", "property": "magnetocrystalline anisotropy and orbital moments", "method": {"name": "r²SCAN with spin–orbit coupling, in the projected form, by second variation", "program": "dft", "known_error": "On insulators with first-row d³ or high-spin d⁵ ions in our tests, it missed the measured anisotropy by up to 0.35 meV per magnetic atom. On eight of those in the DFT code, second variation missed by up to 0.13 meV, which was half of that crystal's measured value, and gave the wrong sign for one with a tiny anisotropy. r²SCAN has no unique form for spins that can tilt. On 60 random magnets with small cells, in the DFT code but with older PAW data and coarser k-meshes, the spin–orbit part in its multicollinear form, which we trust less, differed from the projected form's by a median of 21%, and had the other sign for 6. In the projected form, second variation came within 10% of self-consistent runs for 56 of the 58 of those that had both."}, "notes": ["These values belong to the calculated collinear order, which may well not be the real one, and another order would have others.", "The anisotropy field is 2K/M, the magnetic hardness is √(K/μ₀M²), and the bound on the energy product is for a coercivity as large as that field.", "With so heavy an element, second variation can be a third off a self-consistent result.", "With 4d and 5d ions we have set three insulators against measurements, whose sizes are uncertain by a factor of two or three. For SrRu₂O₆ and NaOsO₃ r²SCAN gave the measured easy axis, but a smaller size, by up to about five times, or fifteen with canting left out. For (NH₄)₂ReF₆, with rubidium standing in for its ammonium, it gave about twice the size that a powder's susceptibility suggests, and the other sign.", "The anisotropy is for 0 K, and includes the dipolar energy. We haven't tested the orbital moments against measurements.", "The remaining notes are on the crystal's structure and ground state.", "The gap in r²SCAN+U may be too narrow, but a U on Mo or W can also open a gap in a crystal that is really a metal.", "r²SCAN+U can choose the wrong magnetic order, or give one to a crystal that really has none."], "caution": "The crystal's structure or ground state is in some doubt; see the notes after the results.", "values": {"anisotropy_constant_MJ_per_m3": 0.67, "anisotropy_energy_meV_per_magnetic_atom": 0.69, "easy_axis": "c", "direction_is_clear_of_the_known_error": true, "anisotropy_field_T": 8.0, "magnetic_hardness_parameter": 4.35, "bound_on_the_energy_product_kJ_per_m3": 9, "spin_magnetisation_T": 0.21, "orbital_moments_μB": {"spins along c": {"Mo": -0.084}, "spins along [1 −1 0]": {"Mo": -0.075}}}, "structure": {"cell": {"a": 6.313, "c": 9.616}, "sites": [["Pb", "2c", "1/3", "2/3", 0.25], ["In", "2b", 0, 0, 0], ["Mo", "2d", "2/3", "1/3", 0.25], ["F", "12i", 0.0473, 0.3937, 0.637]], "relaxed_in": "r²SCAN+U (U = 2.7 eV on Mo)", "starting_structure": "a calculated one from the Alexandria database"}, "ground_state": {"method": "r²SCAN+U", "program": "dft", "energy_above_hull_meV_per_atom": 103, "magnetic_order": "ferromagnetic", "kind_of_order_is_decided_in_this_method": false}, "notes_on_the_results": {"notes": ["Spin–orbit coupling is added to the collinear state by second variation. In r²SCAN the spin moments within atomic spheres are Mo 1.74, F 0.04 μB. This calculation leaves out the U, so its moments and gap differ from the ground state's. Without spin–orbit coupling, and on a rough k-mesh, the gap is about 2.1 eV.", "The easy axis is c. Spins at right angles to it, along [1 −1 0], cost 0.69 meV per magnetic atom more, so K = 0.67 MJ/m³.", "In meV per magnetic atom, the energy along [1 −1 0] less that along c is made of +0.69 from spin–orbit coupling in second variation and +0.00 from the dipolar fields between the atoms (without a sample's shape). Half the change in each element's spin–orbit energy is Pb −0.12, In −0.01, Mo +0.78, F +0.01. That splits what two elements cause together equally between them, and would add up to the first part if second order were exact.", "Orbital moments are means over a site's atoms, projected on orthogonalised (Löwdin) atomic orbitals, in second variation, and positive where parallel to the atom's spin.", "The dipolar part is summed over the spin density of the run without spin–orbit coupling. It leaves out each atom's field on itself, taking an atom to be all the points that lie nearest to it. With touching spheres as the atoms, it would be +0.01 meV per magnetic atom, in place of +0.00.", "In its projected form, r²SCAN sees the spin density only along the direction that is being tested, so a tilt of the spins away from that direction has no exchange field.", "The finest k-mesh has 384 points, with a smearing of 0.05 eV. The directions are compared by their free energies at that smearing. The PAW data and the cutoff, of 627 eV, are the defaults of the DFT code.", "The remaining notes are on the crystal's structure and ground state.", "The lowest calculated mixture of competing phases rests on the fitted energy of Mo, with which that metal's compounds are usually off by 0.1 eV for each of its atoms, and seldom by over 0.3. Alloys and other metal-rich compounds of Mo are left out in r²SCAN+U, and one of them might lower the mixture.", "The magnetic order is undecided, since the lowest states are too close to rank with confidence.", "The gap depends on the order: in r²SCAN+U and on the same k-points, another state, with opposed spins and no net moment, has a gap that is 0.18 eV wider."]}, "run_times": {"this_property": ["r²SCAN single point (18 atoms, 48 k-points, spin-polarised): 28 s on 4 vCPUs (Intel Xeon).", "NumPy and SciPy, dipolar sum over the spin density: 25 s on 4 vCPUs (Intel Xeon).", "r²SCAN single point with force-theorem magnetic anisotropy, continued from the converged state (18 atoms, 48 k-points, 384-point k-mesh for the non-self-consistent bands, spin-polarised): 2.9 min on 4 vCPUs (Intel Xeon).", "Together these used 15 vCPU-minutes."]}}